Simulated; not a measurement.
{"step": "Ti(NH)F* → TiF* + NH*", "face": "TiN(100)", "about": "Part of a network of reactions for the thermal atomic layer deposition of TiN on itself. The slab was cut from the crystal at rev-vdW-DF2's lattice (a = 4.230 Å), and is 6.4 Å thick, with its lowest 50% of atoms held and N and Ti outermost. In rev-vdW-DF2 it had the lowest surface energy of 6 endings with the film's own formula, of 6 low-index faces that aren't polar, each in its smallest cell. In rev-vdW-DF2's tests of this slab with Cl, CO and an adatom, a finer k-mesh than the energies' moved an energy of adsorption by up to 0.03 eV (1.4%), a wider cell (where the site was the same) by 0.010 eV (0.5%), and more held layers by 0.12 eV (6.2%), where the percentages are of those energies' mean size. Its low work function can bring the program's warning of density in the vacuum, but 7.5 Å more vacuum moved the energies of NH₃, NH₂ and Br by under 0.001 eV (0.1% of their binding). Vibrations are taken on a rigid slab, so by the reduced mass the stretch of a bond to one of its N, other than H's, can be a quarter or more too low.", "method": "Plane-wave PAW DFT in our DFT code. rev-vdW-DF2 made the structures and vibrations, from starts that learned potentials proposed, and r²SCAN+rVV10, optB88-vdW and RPBE are single points on those structures. optB88-vdW is close kin to rev-vdW-DF2, so their agreement shows little, and RPBE has no dispersion, so it binds large fragments too weakly. A star marks what is adsorbed. Each fragment is alone in its cell on a clean face, where a film that grows is crowded and rough. Energies are electronic, with no zero-point energy unless they say so. The slab is Ti48N48, with its lowest 48 atoms held, in a cell of 1.07 nm² by 22.5 Å, with a dipole correction. Its k-mesh is 2×2 shifted for structures and 3×3 for energies, which are extrapolated from a Gaussian smearing of 0.2 eV. Each energy had a search for lower electronic states. rev-vdW-DF2's also tested for a magnet, and the other methods have spin only where it found one. Wavenumbers are with the slab held still, so by the reduced mass the stretch of a bond to one of its atoms is too low, by up to about half where that atom is much the lighter. Reactants and products are each at their lowest found, and apart, from runs that aren't among those timed here. Atoms count as bonded within 1.22 times the sum of their covalent radii plus 0.1 Å, and hollows of different stacking aren't told apart.", "search": "The learned potential PET-MAD began 18 scans and 40 guesses with the bonds half made, and refined the lowest, which it also tried at 24 other places. Another learned potential climbed from 32 copies of the lowest tops. DFT tried 4 of the lowest paths, and a lower one may exist. Moves between sites and conformers are taken to be faster than the step. One calculator jumped between all these structures, which is the likely cause of any warning on its trajectory's energy.", "known_errors": ["Against 15 barriers of small molecules on Ru, Rh, Ir and NiAl, derived from measurements (three are those of functionals that match molecular beams, one of them RPBE), the mean absolute error was 0.41 eV (46% of the mean size) in rev-vdW-DF2, 0.50 (55%) in r²SCAN+rVV10, 0.35 (39%) in optB88-vdW and 0.16 (18%) in RPBE. On average rev-vdW-DF2 put the 7 from the gas 0.56 eV (77%) too low, the 5 splittings on the surface 0.29 eV (31%) too low and the 3 recombinations 0.28 eV (22%) too high. In rev-vdW-DF2, 29 differences between them of over 0.2 eV (0.87 on average) were 58% off, and 86% had the right sign. So rev-vdW-DF2 missed our pass mark (0.2 eV and 25%, with differences under 50% off and 85% right in sign). RPBE met it. Trends between faces are barely tested. No measured case had a halogen, a precursor or a large ligand, or was on Mo or a silicide.", "In all 26 whole reactions that were checked against tabulated enthalpies (of metal halides, carbonyls and RuO₄), all four methods put the way from the gaseous precursor to the film too far uphill, by a mean 1.6 to 1.9 eV a molecule (47% to 57% of the mean size). Their spread doesn't show this error, and how it's shared among the steps is unknown.", "A random 162 steps were searched again on PET-MAD alone, about three times as hard and from another seed. In rev-vdW-DF2 its top was over 0.1 eV lower (about 14% of a typical barrier) in 24, and that much higher in 11. Only 10 of the lower ones were converged saddles that lead to the products, and those were at most 0.5 eV lower.", "As a test of the program alone, VASP made r²SCAN+rVV10 single points on the same structures for 1099 steps of smaller fragments without spin. Its barriers differed from our DFT code's by a mean 0.004 eV (0.6% of their mean size), and by at most 0.03."], "outcome": "The top is a saddle that was converged on DFT's forces, with a negative curvature along its mode. DFT relaxations from its two sides gave the structures before and after it. Those could stop at 0.05 eV/Å, so either may be a shelf and no true minimum.", "top_above_the_reactants_eV": {"rev-vdW-DF2": 2.8, "r²SCAN+rVV10": 2.92, "optB88-vdW": 2.73, "RPBE": 2.59, "range": "0.33 eV, 12% of their mean size (0.19 eV without RPBE)"}, "reaction_energy_eV": {"rev-vdW-DF2": 2.4, "r²SCAN+rVV10": 2.54, "optB88-vdW": 2.37, "RPBE": 2.03, "range": "0.51 eV, 22% of their mean size (0.17 eV without RPBE)", "signs": "agree"}, "rates": {"about": "By transition-state theory, at kT/h over the highest in free energy of the top and the two sides, with no tunnelling, diffusion or count of equivalent paths. Where two fragments meet, a constant is per site, and is to be multiplied by both coverages. The adsorbate's atoms vibrate harmonically on a rigid slab, with imaginary modes and those under 50 cm⁻¹ raised to that, which understates the entropy of what is loosely bound.", "°C": [200, 300, 400], "forward": {"rev-vdW-DF2_zero_point_change_to_the_top_eV": -0.03, "rev-vdW-DF2_prefactor_over_the_top_at_300_°C_per_s": "7.1e+12", "log10_rate_constant_per_s": {"rev-vdW-DF2": [-16.7, -11.5, -7.9], "r²SCAN+rVV10": [-18.0, -12.6, -8.8], "optB88-vdW": [-16.0, -10.9, -7.3], "RPBE": [-14.5, -9.7, -6.3], "range": [3.5, 2.9, 2.5], "range_without_RPBE": [2.0, 1.7, 1.5]}}, "backward": {"rev-vdW-DF2_zero_point_change_to_the_top_eV": -0.01, "rev-vdW-DF2_prefactor_over_the_top_at_300_°C_per_s": "1.4e+12", "log10_rate_constant_per_s": {"rev-vdW-DF2": [8.1, 8.8, 9.3], "r²SCAN+rVV10": [8.2, 8.9, 9.4], "optB88-vdW": [8.5, 9.1, 9.6], "RPBE": [6.3, 7.4, 8.1], "range": [2.2, 1.7, 1.5], "range_without_RPBE": [0.4, 0.3, 0.3]}}}, "in_rev-vdW-DF2": {"apart": {"Ti(NH)F*": "Ti to 1 N and 4 Ti; F to 1 Ti; N to 1 Ti", "TiF*": "Ti to 2 N and 2 Ti", "NH*": "N to 1 Ti"}, "along_the_path": {"before": {"eV_against_the_top_on_the_structures_mesh": -2.84, "parting_Ti1–N3_Å": 1.85, "bonded": "Ti to 1 N and 4 Ti; F to 1 Ti; N to 1 Ti"}, "top": {"eV_against_the_top_on_the_structures_mesh": 0.0, "parting_Ti1–N3_Å": 3.93, "bonded": "Ti to 1 N and 3 Ti; F to 1 Ti; N to 1 Ti"}, "after": {"eV_against_the_top_on_the_structures_mesh": -0.19, "parting_Ti1–N3_Å": 4.81, "bonded": "Ti to 1 N and 4 Ti; F to 1 Ti; N to 1 Ti"}}, "at_the_top": {"bonds_to_the_slab_Å": {"Ti1–N(s)": [1.91], "Ti1–Ti(s)": [2.5, 2.74, 3.18], "F2–Ti(s)": [2.48], "N3–Ti(s)": [1.72]}, "own_bonds_Å": {"Ti1–F2": 1.9, "N3–H4": 1.02}, "bader_charge_e": -0.51, "bader_charges_e": {"Ti1": 1.1, "F2": -0.75, "N3": -1.21, "H4": 0.35}, "work_function_eV": {"clean": 3.17, "with_it": 3.62}, "d_band_centre_of_the_bonded_atoms_when_clean_eV": 0.79, "largest_move_of_a_slab_atom_Å": 0.65, "wavenumbers_cm-1": "49i 103 144 157 163 200 315 462 481 511 761 3464", "structure_Å": "Ti1 0.00 0.00 1.73; F2 -1.80 0.25 2.28; N3 2.38 -3.09 2.22; H4 2.43 -3.17 3.24; Ti(s) -2.63 0.20 -0.06; Ti(s) 1.65 1.16 -0.12; Ti(s) -0.15 -1.62 -0.18; N(s) -0.47 0.60 -0.02; Ti(s) 2.38 -3.09 0.49"}}, "run_times": ["a search for a fragment's poses with the learned potential PET-MAD (100 atoms): 370 s on 16 vCPUs (Intel Xeon).", "a search for a step's saddles with the learned potential PET-MAD (100 atoms): 836 s on 16 vCPUs (AMD EPYC).", "rev-vdW-DF2 search for a saddle and its ends in our DFT code, with the learned potential PET-MAD choosing the steps, 2 runs (100 atoms): 779 to 3,884 s each on 16 vCPUs (AMD EPYC, Intel Xeon).", "rev-vdW-DF2 relaxation of a slab in our DFT code (96 atoms): 72 s on 16 vCPUs (Intel Xeon).", "rev-vdW-DF2 single point on a slab in our DFT code, with a search for lower electronic states, 3 runs (96 to 100 atoms): 50 to 485 s each on 16 vCPUs (AMD EPYC, Intel Xeon).", "r²SCAN+rVV10 single point on a slab in our DFT code, with a search for lower electronic states, 2 runs (96 to 100 atoms): 131 to 140 s each on 16 vCPUs (AMD EPYC).", "optB88-vdW single point on a slab in our DFT code, with a search for lower electronic states, 2 runs (96 to 100 atoms): 85 to 105 s each on 16 vCPUs (AMD EPYC, Intel Xeon).", "RPBE single point on a slab in our DFT code, with a search for lower electronic states, 2 runs (96 to 100 atoms): 47 to 50 s each on 16 vCPUs (AMD EPYC, Intel Xeon).", "searches for saddles and their ends with a learned potential, and not DFT (100 atoms): 24 s on one shared H100.", "rev-vdW-DF2 force constants of an adsorbate by finite differences in our DFT code (100 atoms): 731 s on 16 vCPUs (AMD EPYC)."]}